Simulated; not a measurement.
{"formula": "Rb2CdCl4", "space_group": "I4/mmm", "property": "doping limits", "method": {"name": "r²SCAN+rVV10 supercells of the charged native defects, at one k-point, corrected for their size, and set against HSE06's band edges", "program": "VASP 6.6.1, with our DFT code for the band edges and the permittivity, and pydefect 0.10.1 for the correction", "known_error": "Where two crystals' limits differed by 0.75 eV or more, the one with the lower value had reached the higher measured carrier density in 26 of 26 p-type pairs, mostly against three oxides, and 36 of 47 n-type ones, and in wide gaps the limits can be too hopeful by 0.7 eV or more."}, "notes": ["The limits are from vacancies of Rb, Cd and Cl; interstitial Rb, Cd and Cl; the antisites Cl on Rb, Cl on Cd, Rb on Cl, Cd on Cl, Cd on Rb and Rb on Cd. Net charges are in brackets, with any spin. With its electrons paired, each is taken at its usual charges, or, if it has none, at growing charges of both signs, up to one that is too great for it, and beyond 4 only as far as its ions' full charges lead. Unpaired electrons are tried where one of those states has a level for them. A listed state needn't be the defect's stable one anywhere in the gap, and at a high charge may include carriers that the host traps beside it. The supercell has 56 atoms, and its images lie 10.3 Å apart. There, at one mean-value k-point, away from Γ, VASP relaxed 74 defect structures with PBEsol, and then, with r²SCAN+rVV10, each defect's best at each charge that it held. A relaxation stops, often at its first step in the second functional, once it is predicted to gain under 4 meV more in the first or 8 meV in the second, and that gain is counted. One that runs out of steps may have up to 50 meV left. The size correction (after Kumagai and Oba) uses a static permittivity of 5.1 to 11.2 by axis.", "A limit is the Fermi level at which the first of these native defects costs nothing, and says nothing of whether a dopant dissolves or is shallow. The growth may be as rich in Cl as the element is at 0 K, and isn't limited by the hot gas.", "The remaining notes are on the crystal's structure and ground state.", "The gap of a halide in r²SCAN+rVV10 is typically 25 to 35% too narrow, by our tests."], "caution": "The crystal's structure or ground state is in some doubt; see the notes after the results.", "values": {"host_band_gap_eV": 4.58, "p_type_limit_above_valence_band_eV": null, "n_type_limit_below_conduction_band_eV": null, "growth_for_these_limits": "the best for each doping"}, "structure": {"cell": {"a": 5.17, "c": 16.116}, "sites": [["Rb", "4e", 0, 0, 0.3605], ["Cd", "2a", 0, 0, 0], ["Cl", "4c", 0, 0.5, 0], ["Cl", "4e", 0, 0, 0.1613]], "relaxed_in": "r²SCAN+rVV10", "starting_structure": "a calculated one from the Materials Project"}, "ground_state": {"method": "r²SCAN+rVV10", "program": "our DFT code", "energy_above_hull_meV_per_atom": 16, "magnetic_order": "none"}, "notes_on_the_results": {"notes": ["Aligned by the mean electrostatic potential, HSE06's valence-band top lies 0.51 eV below r²SCAN+rVV10's, and its conduction-band bottom 0.25 eV above r²SCAN+rVV10's, whose gap is 3.82 eV with the supercell's settings. HSE06 can make a gap this wide too narrow, and both limits too hopeful. In our tests the limits were up to 0.7 eV too hopeful in main-group oxides and nitrides, and the gaps fell shortest in salts, while those of titanates and a tantalate were about right. The chemical potentials are bounded by the crystal's competing phases, calculated in our DFT code with r²SCAN+rVV10 at 0 K. Any lower form of its own formula is ignored. These energies put the crystal 16 meV per atom above its competing phases of other formulas, which is within the functional's error, so it is taken as level with them, which narrows the chemical potentials' range or fixes them.", "p-type limit: not settled, since the whole cell rearranged around one form of Rb on Cl (2+), which might pin first. The structures that did settle put it at 0.50 eV or more, counted from the valence-band top into the gap. With the Fermi level at that value, interstitial Cd (2+) costs nothing. This is with chemical potentials, counted from the elements at 0 K, of −4.33 eV for Rb, −3.95 eV for Cd and −0.29 eV for Cl, in equilibrium with solid Rb₄CdCl₆ from the Materials Project, solid RbCdCl₃ from the Materials Project and solid RbCl₃ (structure by analogy). The limit depends on how stable solid RbCl₃ really is, for which only a predicted structure was used.", "In that growth, with the Fermi level at the valence-band top, the formation energies, in the order in which the donors would pin it, are −0.99 eV for interstitial Cd (2+), −0.46 eV for the Cl vacancy (+), −0.27 eV for interstitial Rb (+), −0.25 eV for Rb on Cl (2+), −0.01 eV for Cd on Rb (+), 0.00 eV for interstitial Cl (+), 0.56 eV for Cl on Cd (3+), 0.35 eV for Cl on Rb (+, spin 1/2), 0.95 eV for Cl on Cd (2+, spin 1/2), 1.02 eV for Cl on Cd (+), 3.36 eV for Cd on Cl (2+, spin 1/2), 2.66 eV for interstitial Cd (+, spin 1/2), 3.76 eV for Rb on Cl (+, spin 1/2) and 4.43 eV for Cd on Cl (+). For Cd on Cl (3+) there is only a rough estimate from PBEsol, by which it would pin the Fermi level later. Interstitial Cd (2+) has 4 Cl at 2.52 Å.", "n-type limit: not settled, since the whole cell rearranged around Cl on Rb (2−) and Cl on Cd (3−), which might pin first. The structures that did settle put it at 0.61 eV or more, counted from the conduction-band bottom into the gap. With the Fermi level at that value, the Rb vacancy (−) costs nothing. This is with chemical potentials, counted from the elements at 0 K, of −2.36 eV for Rb, 0.00 eV for Cd and −2.26 eV for Cl, in equilibrium with elemental Cd, solid Rb₄CdCl₆ from the Materials Project and solid RbCdCl₃ from the Materials Project.", "In that growth, with the Fermi level at the conduction-band bottom, the formation energies, in the order in which the acceptors would pin it, are −0.61 eV for the Rb vacancy (−), −1.06 eV for the Cd vacancy (2−), −0.45 eV for interstitial Cl (−), 0.12 eV for the Cl vacancy (−), 0.59 eV for Rb on Cd (−), 1.95 eV for Cd on Cl (−), 2.21 eV for the Cd vacancy (−, spin 1/2) and 3.57 eV for Cl on Cd (−). For Cl on Cd (2−) and Rb on Cl (2−) there is only a rough estimate from PBEsol, by which each would pin the Fermi level later. Around the Rb vacancy (−), its 9 nearest Cl (at first 3.21 to 3.67 Å away) move by up to 0.3 Å outwards.", "Cl on Rb (2+), Rb on Cl (4+) and Rb on Cl (3+) are left out, since each doesn't hold that charge here, and takes electrons from the valence band or from distant atoms. Cl on Rb (4−), Rb on Cl (4−), Cd on Cl (3−) and Cd on Cl (2−) are left out, since each doesn't hold that charge here, and gives electrons to the conduction band or to distant atoms. Whether a defect holds a charge was tested only in PBEsol or r²SCAN, so a state that is left out might be held with the Fermi level between r²SCAN's band edge and HSE06's.", "The remaining notes are on the crystal's structure and ground state.", "Learned potentials relaxed some other structures of this formula and put them higher, and DFT didn't calculate them, so one may still be lower."]}, "run_times": {"this_property": ["Our DFT code, r²SCAN single point, 2 runs (7 atoms): 6 s (75 k-points) and 11 s (200 k-points) on 4 vCPUs (AMD EPYC).", "Our DFT code, r²SCAN single point with band energies, 2 runs (7 atoms, 75 k-points): 8 s (bands at 14 k-points) and 11 s (bands at 50 k-points) on 4 vCPUs (AMD EPYC).", "Our DFT code, HSE06 single point with band energies (7 atoms, 32 k-points, bands at 2 k-points): 21 s on 16 vCPUs (AMD EPYC).", "Our DFT code, r²SCAN single point with band energies (7 atoms, 147 k-points, bands at 4 k-points): 11 s on 4 vCPUs (AMD EPYC).", "Our DFT code, r²SCAN DFPT Γ-point phonons, permittivity and Born charges with their ground state (7 atoms, 75 k-points, further k-points of its own for the field's response): 26 s on 16 vCPUs (AMD EPYC).", "pydefect, finite-size charge corrections, 96 runs: 2 to 4 s each on 4 vCPUs, summing to 3.5 min.", "Our DFT code, r²SCAN DFPT permittivity and Born charges with their ground state (7 atoms, 75 k-points, further k-points of its own for the field's response): 25 s on 4 vCPUs (AMD EPYC).", "Our DFT code, RPA@r²SCAN dielectric matrix at one q-point with its ground state (7 atoms, 9 k-points, 899 empty bands, 150 eV screening cutoff): 28 s on 16 vCPUs (Intel Xeon).", "Our DFT code, DD-RSH-CAM single point (7 atoms, 32 k-points): 12 s on 16 vCPUs (AMD EPYC).", "Our DFT code, DD-RSH-CAM's screened stand-in single point with band energies (7 atoms, 32 k-points, bands at 2 k-points): 20 s on 16 vCPUs (AMD EPYC).", "Its runs, timed or not, include those on the perfect crystal, and any on an element, but not those behind its hull of competing phases."]}}